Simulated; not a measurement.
{"material": "amorphous Mg₀.₉Al₀.₁O₁.₀₅ on monolayer MoS₂", "family": "amorphous insulators on monolayer channels", "design": {"channel": "MoS2", "host": "Mg", "guest": "Al", "share": 0.1, "nitrogen": 0}, "what": "one periodic stack of amorphous Mg₀.₉Al₀.₁O₁.₀₅ and monolayer MoS₂, with two interfaces", "formula": "Al8Mg67Mo12H8O83S24", "method": "A stack is periodic, with one perfect trigonal prismatic sheet of 12 formula units between the two faces of a film of the insulator. The film was melted and quenched alone by the learned potential PET-MAD, with every mass set to 25 u, and four hydrogens on each face, which extra anions balance (two H₂O in an oxide). Restraints kept it within 21 Å, the anions apart, and each hydrogen on an anion near its face. That potential, with D3's dispersion, laid the sheet on the film and set the stack's height. Then r²SCAN+rVV10 relaxed its atoms for up to about eight steps at Γ, and r²SCAN at one other k-point lined up the sheet and the film's middle by the potentials at their atoms. The insulator's edges are medians over 6 cells of the glass alone, which PET-MAD quenched and r²SCAN relaxed. They are from PBE0 with 1/ε∞ of exact exchange, in one snapshot of PET-MAD's zero-point and 300 K vibrations. The sheet is cut from the 2H crystal, as r²SCAN+rVV10 relaxes that. Its edges are the free sheet's in HSE06, each moved as spin–orbit coupling moves r²SCAN's. The code is our DFT code, but for the crystal, the spin–orbit shifts and the glass's ε∞, which are VASP's.", "check_against_measurements": {"summary": "This method failed its check, against 20 barriers for holes by photoemission on MoS₂ and WS₂ of one or more layers. A change of insulator was 1.31 eV off (root mean square), where 0.5 was allowed and predicting no change gives 1.28. The values were 1.0 eV off, and the worst, one each of TiO₂ and ZnO, 2.5 eV. Three changes of channel on silica were 0.95 eV off, against 0.57. Six conduction edges by internal photoemission were from 0.4 eV too low to 1.4 eV too high. These figures are from before hydrogen was tethered to the anions in the melt. The channel's gap, which the barrier for electrons subtracts, is unchecked, as are the density, the permittivity and the bonds.", "properties": {}}, "caveats": ["The barriers rest on the dipoles of the film's faces, which the potential and the assumed amount of hydrogen set, and the standard errors leave that out. The potential feels no long-range field, and nothing keeps a film unpolarised. So a stack's barriers are for the film's middle, between faces whose own can differ by 2 eV. An insulator that is grown on a sheet may meet it quite differently, and its screening of the sheet's gap isn't included.", "A stack has a gap if r²SCAN gives it over 0.3 eV at its one k-point. The others are averaged in, and the mean is unsound if they are the majority.", "By our own rule, a cell is partly crystallised if its cations' strongest Bragg peak is over half a perfect crystal's. Glassy ones have 0.15 to 0.4 of it, and some lie between.", "The hybrid's gaps of these glasses can miss those of real films by about 2 eV either way. Silica's is 9.9 eV against a measured 8.9 (Afanas'ev and Stesmans, 2000).", "The quick quench leaves defects in some films, such as molecules of water, or silicon with under four anions."], "this_stack": {"electron_barrier_ev": 3.034, "hole_barrier_ev": 0.6, "r2scan_gap_at_one_k_point_ev": 0.694}, "mean_of_all_stacks": {"electron_barrier_ev": 2.899, "hole_barrier_ev": 0.736, "percent_with_a_gap": 100.0}, "partly_crystallised": false, "strongest_bragg_peak_of_the_cations": 0.408, "closest_pair_across_without_hydrogen": {"atoms": "S–O", "angstrom": 2.86}, "hydrogens_on_no_anion": 0, "oxygens_with_two_or_more_hydrogens": 0, "quench_ps": 15.0, "structure_from_learned_potential": {"lattice_angstrom": [[11.0, 0.0, 0.0], [-5.5, 9.526, 0.0], [0.0, 0.0, 27.238]], "sites_fractional": [["Mo", 0.1668, 0.6664, 0.0442], ["S", 0.8359, 0.3353, 0.9863], ["S", 0.8328, 0.3339, 0.1004], ["Mo", 0.3346, 0.0043, 0.044], ["S", 0.0025, 0.6679, 0.9866], ["S", 0.0009, 0.6684, 0.1007], ["Mo", 0.1676, 0.1667, 0.0434], ["S", 0.8361, 0.8341, 0.9858], ["S", 0.8342, 0.8341, 0.0998], ["Mo", 0.3324, 0.4982, 0.0429], ["S", 0.002, 0.1688, 0.9865], ["S", 0.0007, 0.1661, 0.1005], ["Mo", 0.5029, 0.8357, 0.0425], ["S", 0.164, 0.4974, 0.9875], ["S", 0.1682, 0.4998, 0.1011], ["Mo", 0.5015, 0.3341, 0.0429], ["S", 0.1679, 0.0011, 0.9864], ["S", 0.1674, 0.0016, 0.1009], ["Mo", 0.6691, 0.6667, 0.0424], ["S", 0.3336, 0.3327, 0.986], ["S", 0.335, 0.334, 0.1001], ["Mo", 0.8347, 0.0012, 0.0427], ["S", 0.5005, 0.6657, 0.9854], ["S", 0.501, 0.6667, 0.0989], ["Mo", 0.6677, 0.1689, 0.0426], ["S", 0.3342, 0.8382, 0.9884], ["S", 0.3372, 0.8357, 0.1], ["Mo", 0.835, 0.501, 0.0433], ["S", 0.5002, 0.1679, 0.9858], ["S", 0.5025, 0.1698, 0.1004], ["Mo", 0.0024, 0.8348, 0.0434], ["S", 0.6691, 0.4999, 0.9859], ["S", 0.6677, 0.5014, 0.0998], ["Mo", 0.9997, 0.333, 0.0442], ["S", 0.6685, 0.0021, 0.9852], ["S", 0.6684, 0.0032, 0.0991], ["O", 0.025, 0.0903, 0.468], ["O", 0.2926, 0.6605, 0.9], ["Mg", 0.3679, 0.9825, 0.276], ["O", 0.5681, 0.2158, 0.5173], ["O", 0.7014, 0.3703, 0.313], ["O", 0.2378, 0.8145, 0.3191], ["Mg", 0.2407, 0.8967, 0.6928], ["Mg", 0.8493, 0.2604, 0.7638], ["O", 0.9282, 0.417, 0.4928], ["O", 0.3552, 0.2003, 0.816], ["Mg", 0.182, 0.2233, 0.4235], ["Mg", 0.7272, 0.9746, 0.7276], ["Al", 0.2356, 0.4631, 0.7912], ["O", 0.221, 0.6242, 0.7867], ["O", 0.6833, 0.1365, 0.7134], ["Mg", 0.7411, 0.7432, 0.6599], ["Al", 0.7442, 0.3039, 0.364], ["O", 0.1971, 0.6356, 0.5164], ["Mg", 0.5028, 0.1388, 0.7082], ["O", 0.872, 0.208, 0.2145], ["O", 0.2941, 0.3971, 0.6292], ["Mg", 0.7458, 0.0151, 0.2358], ["O", 0.7866, 0.612, 0.2706], ["O", 0.4102, 0.7167, 0.6078], ["Mg", 0.385, 0.8158, 0.7618], ["O", 0.5552, 0.9916, 0.2632], ["Mg", 0.9533, 0.372, 0.6391], ["Mg", 0.6389, 0.8686, 0.5826], ["O", 0.8516, 0.8742, 0.7163], ["Mg", 0.8703, 0.8298, 0.5625], ["O", 0.1683, 0.8605, 0.8506], ["Mg", 0.5002, 0.751, 0.6834], ["O", 0.0246, 0.4719, 0.2987], ["Mg", 0.7284, 0.3308, 0.471], ["Mg", 0.4835, 0.5427, 0.6087], ["Mg", 0.6688, 0.7206, 0.7889], ["O", 0.4402, 0.9653, 0.4583], ["O", 0.6771, 0.6944, 0.5866], ["Mg", 0.1097, 0.375, 0.3345], ["O", 0.0517, 0.5314, 0.5959], ["O", 0.8158, 0.784, 0.4882], ["Mg", 0.1691, 0.6721, 0.2651], ["O", 0.6926, 0.6212, 0.3576], ["Mg", 0.017, 0.8902, 0.8474], ["Mg", 0.2184, 0.6289, 0.6426], ["Mg", 0.2562, 0.3474, 0.5592], ["O", 0.7708, 0.1548, 0.3562], ["Mg", 0.5722, 0.2113, 0.5909], ["O", 0.1854, 0.9099, 0.5274], ["O", 0.4738, 0.6274, 0.4385], ["Mg", 0.4533, 0.8209, 0.2227], ["Mg", 0.175, 0.935, 0.35], ["O", 0.1019, 0.1967, 0.3571], ["O", 0.5959, 0.5232, 0.7747], ["O", 0.7595, 0.1199, 0.4731], ["Mg", 0.3615, 0.5145, 0.2849], ["Mg", 0.729, 0.4119, 0.6901], ["O", 0.752, 0.3081, 0.6317], ["Al", 0.4891, 0.4664, 0.7224], ["Mg", 0.6374, 0.9738, 0.3219], ["O", 0.3022, 0.5266, 0.3538], ["O", 0.0149, 0.5395, 0.2138], ["O", 0.3565, 0.4865, 0.8388], ["O", 0.5283, 0.3718, 0.5919], ["O", 0.423, 0.5114, 0.5352], ["Mg", 0.264, 0.2402, 0.3004], ["O", 0.095, 0.4788, 0.6893], ["Al", 0.6382, 0.4921, 0.3081], ["Mg", 0.0441, 0.5402, 0.4371], ["Mg", 0.3394, 0.0192, 0.8224], ["O", 0.2831, 0.8455, 0.2175], ["O", 0.5128, 0.3252, 0.7002], ["O", 0.8463, 0.4422, 0.7549], ["Mg", 0.5975, 0.6493, 0.4989], ["Mg", 0.9988, 0.1409, 0.5791], ["Al", 0.8575, 0.648, 0.4931], ["Mg", 0.7291, 0.5298, 0.59], ["O", 0.9714, 0.8281, 0.3577], ["O", 0.7964, 0.0727, 0.7925], ["O", 0.6874, 0.5011, 0.4918], ["Al", 0.297, 0.538, 0.4172], ["O", 0.252, 0.6783, 0.4195], ["O", 0.7977, 0.9208, 0.4081], ["Al", 0.9642, 0.8407, 0.753], ["O", 0.3406, 0.2484, 0.4696], ["Mg", 0.054, 0.5752, 0.7425], ["O", 0.5559, 0.8209, 0.511], ["Mg", 0.2456, 0.743, 0.8476], ["Mg", 0.3774, 0.6639, 0.5386], ["Mg", 0.1121, 0.7242, 0.5575], ["Mg", 0.4441, 0.6314, 0.8856], ["Mg", 0.9744, 0.9061, 0.4254], ["Mg", 0.1839, 0.0771, 0.5008], ["O", 0.5305, 0.8578, 0.3766], ["O", 0.352, 0.7981, 0.6908], ["O", 0.3414, 0.0116, 0.7472], ["Mg", 0.6408, 0.0589, 0.4143], ["O", 0.1416, 0.389, 0.4365], ["O", 0.6296, 0.8493, 0.1969], ["O", 0.1823, 0.346, 0.2689], ["O", 0.6526, 0.4468, 0.8593], ["Mg", 0.97, 0.25, 0.4765], ["O", 0.7962, 0.5911, 0.6577], ["Mg", 0.9866, 0.1243, 0.8129], ["O", 0.3166, 0.4213, 0.7409], ["O", 0.9467, 0.0079, 0.8737], ["Mg", 0.6197, 0.9367, 0.8224], ["O", 0.1877, 0.1487, 0.57], ["O", 0.0703, 0.3187, 0.5431], ["Mg", 0.407, 0.9019, 0.6215], ["Mg", 0.8667, 0.487, 0.2697], ["O", 0.5453, 0.603, 0.6795], ["O", 0.8323, 0.9851, 0.5554], ["O", 0.9903, 0.6953, 0.4485], ["O", 0.1856, 0.1544, 0.6893], ["Mg", 0.0428, 0.375, 0.2377], ["Mg", 0.4214, 0.1334, 0.4411], ["Mg", 0.3367, 0.7267, 0.3449], ["Mg", 0.7667, 0.5265, 0.8005], ["Mg", 0.5812, 0.0402, 0.5143], ["Mg", 0.6301, 0.7401, 0.3898], ["O", 0.7914, 0.9433, 0.2973], ["O", 0.2841, 0.0816, 0.3034], ["Mg", 0.1904, 0.9843, 0.5959], ["Mg", 0.8296, 0.7837, 0.3063], ["Mg", 0.2505, 0.1408, 0.7555], ["O", 0.0584, 0.3179, 0.787], ["O", 0.0614, 0.0047, 0.7831], ["O", 0.1847, 0.8036, 0.6237], ["O", 0.2021, 0.9931, 0.4235], ["Mg", 0.3573, 0.2519, 0.6425], ["Mg", 0.9901, 0.0318, 0.6719], ["Mg", 0.8056, 0.9645, 0.482], ["Mg", 0.8751, 0.631, 0.3815], ["Mg", 0.8984, 0.0622, 0.3554], ["O", 0.8615, 0.7361, 0.8029], ["O", 0.462, 0.4174, 0.2949], ["O", 0.9505, 0.1851, 0.6468], ["Mg", 0.7304, 0.1095, 0.6431], ["O", 0.987, 0.8968, 0.6237], ["O", 0.0511, 0.764, 0.7198], ["Mg", 0.2176, 0.8424, 0.46], ["O", 0.3527, 0.6769, 0.2695], ["Mg", 0.1714, 0.3385, 0.6872], ["Al", 0.0574, 0.47, 0.5377], ["Mg", 0.4984, 0.3549, 0.5166], ["O", 0.5662, 0.8097, 0.758], ["O", 0.9105, 0.6642, 0.5555], ["Mg", 0.451, 0.7992, 0.4457], ["Mg", 0.9875, 0.7254, 0.6479], ["O", 0.3854, 0.0746, 0.6388], ["Mg", 0.466, 0.3909, 0.8293], ["O", 0.611, 0.2263, 0.4104], ["O", 0.679, 0.9052, 0.6569], ["O", 0.8743, 0.453, 0.3954], ["O", 0.4345, 0.9063, 0.8267], ["O", 0.5842, 0.0274, 0.5878], ["O", 0.631, 0.7792, 0.8576], ["H", 0.2474, 0.8676, 0.1889], ["H", 0.6544, 0.7921, 0.178], ["H", 0.0084, 0.5697, 0.1813], ["H", 0.8356, 0.2293, 0.1857], ["H", 0.6717, 0.4239, 0.8911], ["H", 0.2982, 0.7147, 0.9284], ["H", 0.9618, 0.0431, 0.9067], ["H", 0.7157, 0.8201, 0.8773]]}, "structure_after_r2scan": {"lattice_angstrom": [[11.0, 0.0, 0.0], [-5.5, 9.526, 0.0], [0.0, 0.0, 27.238]], "sites_fractional": [["Mo", 0.1624, 0.6823, 0.0435], ["S", 0.8296, 0.3506, 0.9864], ["S", 0.8284, 0.3493, 0.1011], ["Mo", 0.3296, 0.0188, 0.0438], ["S", 0.9961, 0.6832, 0.9861], ["S", 0.9967, 0.6838, 0.1009], ["Mo", 0.1627, 0.1832, 0.0434], ["S", 0.8292, 0.8493, 0.9867], ["S", 0.8305, 0.8506, 0.1014], ["Mo", 0.3284, 0.5157, 0.0431], ["S", 0.9957, 0.1833, 0.9864], ["S", 0.9967, 0.1829, 0.1011], ["Mo", 0.4971, 0.8504, 0.0434], ["S", 0.1604, 0.5146, 0.9864], ["S", 0.1632, 0.5161, 0.1012], ["Mo", 0.4964, 0.3507, 0.0437], ["S", 0.1627, 0.017, 0.986], ["S", 0.1628, 0.0174, 0.1012], ["Mo", 0.6637, 0.6831, 0.0444], ["S", 0.3296, 0.3497, 0.9859], ["S", 0.3291, 0.3501, 0.1008], ["Mo", 0.8293, 0.0165, 0.0439], ["S", 0.4983, 0.6821, 0.9865], ["S", 0.4945, 0.682, 0.1006], ["Mo", 0.6622, 0.1833, 0.0433], ["S", 0.3292, 0.8531, 0.9877], ["S", 0.3302, 0.8504, 0.1002], ["Mo", 0.8295, 0.517, 0.0439], ["S", 0.496, 0.1845, 0.986], ["S", 0.4965, 0.1842, 0.1012], ["Mo", 0.9968, 0.8505, 0.0436], ["S", 0.6635, 0.5173, 0.9866], ["S", 0.6629, 0.5163, 0.1016], ["Mo", 0.9956, 0.3494, 0.0441], ["S", 0.6633, 0.0169, 0.986], ["S", 0.6625, 0.0176, 0.1007], ["O", 0.0269, 0.0862, 0.4674], ["O", 0.3181, 0.6807, 0.9042], ["Mg", 0.3761, 0.9839, 0.2744], ["O", 0.566, 0.2089, 0.5165], ["O", 0.7097, 0.373, 0.3122], ["O", 0.2505, 0.8164, 0.3172], ["Mg", 0.2391, 0.8927, 0.692], ["Mg", 0.8484, 0.2555, 0.7631], ["O", 0.9272, 0.4112, 0.4931], ["O", 0.3534, 0.1936, 0.8175], ["Mg", 0.1842, 0.2201, 0.4235], ["Mg", 0.7235, 0.9719, 0.7267], ["Al", 0.2292, 0.4561, 0.7912], ["O", 0.2151, 0.618, 0.7889], ["O", 0.681, 0.1319, 0.7139], ["Mg", 0.7411, 0.7383, 0.6597], ["Al", 0.748, 0.3032, 0.3638], ["O", 0.1942, 0.6277, 0.516], ["Mg", 0.4995, 0.1317, 0.7086], ["O", 0.8784, 0.2107, 0.2112], ["O", 0.2924, 0.3915, 0.6302], ["Mg", 0.7549, 0.0194, 0.2352], ["O", 0.7856, 0.6119, 0.2672], ["O", 0.4094, 0.7109, 0.6083], ["Mg", 0.3804, 0.8143, 0.7616], ["O", 0.5664, 0.9965, 0.2611], ["Mg", 0.951, 0.3672, 0.6396], ["Mg", 0.6379, 0.8632, 0.5825], ["O", 0.8428, 0.8616, 0.7203], ["Mg", 0.8677, 0.8252, 0.5629], ["O", 0.1705, 0.8577, 0.858], ["Mg", 0.4981, 0.7469, 0.6828], ["O", 0.0333, 0.476, 0.297], ["Mg", 0.7283, 0.3281, 0.4717], ["Mg", 0.4815, 0.5382, 0.6093], ["Mg", 0.68, 0.7258, 0.7818], ["O", 0.4435, 0.9624, 0.4569], ["O", 0.6753, 0.6889, 0.5871], ["Mg", 0.1124, 0.3742, 0.3345], ["O", 0.0502, 0.5259, 0.5964], ["O", 0.8124, 0.7778, 0.4889], ["Mg", 0.1806, 0.6725, 0.2644], ["O", 0.6968, 0.618, 0.3563], ["Mg", 0.0168, 0.8822, 0.8479], ["Mg", 0.2165, 0.6227, 0.6433], ["Mg", 0.2549, 0.3419, 0.5598], ["O", 0.7724, 0.1526, 0.3556], ["Mg", 0.5707, 0.2057, 0.5903], ["O", 0.1862, 0.9062, 0.527], ["O", 0.4761, 0.6232, 0.4377], ["Mg", 0.4663, 0.8243, 0.2225], ["Mg", 0.1821, 0.9333, 0.3484], ["O", 0.106, 0.1948, 0.3561], ["O", 0.592, 0.522, 0.7757], ["O", 0.7597, 0.1129, 0.4719], ["Mg", 0.3646, 0.5113, 0.2847], ["Mg", 0.7248, 0.4052, 0.6901], ["O", 0.7494, 0.3013, 0.6321], ["Al", 0.4857, 0.462, 0.7229], ["Mg", 0.642, 0.972, 0.3212], ["O", 0.3045, 0.5251, 0.3529], ["O", 0.0211, 0.5432, 0.2124], ["O", 0.3453, 0.4767, 0.8402], ["O", 0.5258, 0.3647, 0.5926], ["O", 0.422, 0.5064, 0.5358], ["Mg", 0.2656, 0.2371, 0.2998], ["O", 0.0912, 0.4728, 0.6907], ["Al", 0.6416, 0.4907, 0.3065], ["Mg", 0.0472, 0.5363, 0.4382], ["Mg", 0.3371, 0.0126, 0.8243], ["O", 0.2951, 0.846, 0.2154], ["O", 0.5081, 0.3189, 0.7022], ["O", 0.842, 0.4355, 0.7561], ["Mg", 0.5964, 0.6452, 0.4994], ["Mg", 0.9964, 0.136, 0.5802], ["Al", 0.8573, 0.645, 0.4937], ["Mg", 0.7266, 0.525, 0.5899], ["O", 0.979, 0.8204, 0.3556], ["O", 0.7957, 0.0672, 0.792], ["O", 0.6886, 0.4956, 0.4932], ["Al", 0.2989, 0.5347, 0.4166], ["O", 0.2552, 0.6757, 0.4193], ["O", 0.8062, 0.9138, 0.406], ["Al", 0.9647, 0.8322, 0.7535], ["O", 0.3397, 0.2437, 0.4709], ["Mg", 0.0495, 0.5702, 0.743], ["O", 0.5527, 0.8152, 0.5115], ["Mg", 0.2423, 0.7357, 0.8495], ["Mg", 0.375, 0.6581, 0.539], ["Mg", 0.1119, 0.7195, 0.5566], ["Mg", 0.4519, 0.6383, 0.8774], ["Mg", 0.9819, 0.9021, 0.4235], ["Mg", 0.1826, 0.0736, 0.5019], ["O", 0.5357, 0.8556, 0.3759], ["O", 0.3476, 0.7912, 0.6909], ["O", 0.3394, 0.0006, 0.7488], ["Mg", 0.6378, 0.0576, 0.4139], ["O", 0.1426, 0.3859, 0.4354], ["O", 0.6428, 0.8571, 0.1913], ["O", 0.1843, 0.3439, 0.2674], ["O", 0.6456, 0.4422, 0.8609], ["Mg", 0.9701, 0.2445, 0.4761], ["O", 0.7937, 0.5841, 0.6581], ["Mg", 0.9849, 0.1163, 0.8121], ["O", 0.3131, 0.4171, 0.7416], ["O", 0.9453, 0.0005, 0.8742], ["Mg", 0.6176, 0.9319, 0.8199], ["O", 0.1849, 0.1424, 0.5716], ["O", 0.0687, 0.3125, 0.5434], ["Mg", 0.4038, 0.8955, 0.6208], ["Mg", 0.8753, 0.4949, 0.27], ["O", 0.5451, 0.5997, 0.6806], ["O", 0.8315, 0.981, 0.5553], ["O", 0.9901, 0.6925, 0.4489], ["O", 0.1816, 0.1463, 0.691], ["Mg", 0.0468, 0.3766, 0.2371], ["Mg", 0.4244, 0.132, 0.4429], ["Mg", 0.3427, 0.7261, 0.3459], ["Mg", 0.7601, 0.5187, 0.8012], ["Mg", 0.5827, 0.0338, 0.5141], ["Mg", 0.6344, 0.7358, 0.3897], ["O", 0.7967, 0.9427, 0.2955], ["O", 0.2857, 0.0783, 0.2998], ["Mg", 0.186, 0.9767, 0.5961], ["Mg", 0.8344, 0.7818, 0.3065], ["Mg", 0.2507, 0.1331, 0.7562], ["O", 0.054, 0.3111, 0.7882], ["O", 0.0622, 0.9955, 0.7842], ["O", 0.1825, 0.7985, 0.6231], ["O", 0.206, 0.9905, 0.4217], ["Mg", 0.3539, 0.2449, 0.6427], ["Mg", 0.9859, 0.0241, 0.6733], ["Mg", 0.81, 0.9603, 0.4807], ["Mg", 0.8788, 0.627, 0.3822], ["Mg", 0.902, 0.0613, 0.3554], ["O", 0.8651, 0.7277, 0.8039], ["O", 0.4654, 0.4139, 0.293], ["O", 0.949, 0.1801, 0.6486], ["Mg", 0.7276, 0.1042, 0.6429], ["O", 0.98, 0.8877, 0.6258], ["O", 0.05, 0.7573, 0.7195], ["Mg", 0.2209, 0.8411, 0.4591], ["O", 0.3647, 0.6769, 0.2672], ["Mg", 0.1674, 0.3308, 0.6873], ["Al", 0.0552, 0.4634, 0.5383], ["Mg", 0.4977, 0.3509, 0.5172], ["O", 0.5621, 0.8077, 0.7574], ["O", 0.9108, 0.6618, 0.5561], ["Mg", 0.4542, 0.7956, 0.4457], ["Mg", 0.9845, 0.7158, 0.6465], ["O", 0.3824, 0.0674, 0.6409], ["Mg", 0.4598, 0.3861, 0.8287], ["O", 0.6132, 0.227, 0.4096], ["O", 0.6797, 0.9013, 0.6571], ["O", 0.8806, 0.4506, 0.3946], ["O", 0.432, 0.8985, 0.8285], ["O", 0.5816, 0.022, 0.588], ["O", 0.6395, 0.7797, 0.8539], ["H", 0.2556, 0.8685, 0.1879], ["H", 0.6641, 0.7824, 0.191], ["H", 0.015, 0.578, 0.1806], ["H", 0.826, 0.2378, 0.1899], ["H", 0.6574, 0.3966, 0.889], ["H", 0.3576, 0.7691, 0.9213], ["H", 0.9608, 0.0402, 0.9065], ["H", 0.7265, 0.8224, 0.8724]]}, "definitions": "The barrier for holes is the channel's valence edge less the insulator's, and that for electrons is the insulator's conduction edge less the channel's. By our own rule, the glass's valence edge passes over one filled level for every 20 anions, which in oxides usually puts it 0.2 to 0.7 eV under the highest, and with nitrogen can put it further. Its conduction edge passes over up to as many empty levels that are spread over fewer than ten atoms.", "run_times": ["r²SCAN and HSE06 on the channel in our DFT code, 2 runs (3 to 12 atoms): 8 to 30 s each on 16 vCPUs (AMD EPYC, Intel Xeon).", "melt, quench and vibrations of the glass with PET-MAD, 6 runs (131 atoms): 1,140 to 2,102 s each on 4 vCPUs (AMD EPYC, Intel Xeon).", "r²SCAN relaxation of the glass in our DFT code, 6 runs (131 atoms): 103 to 447 s each on 16 vCPUs (AMD EPYC, Intel Xeon).", "levels of the glass in our DFT code, once with HSE06 and twice with dielectric-dependent PBE0, 6 runs (131 atoms): 285 to 595 s each on 16 vCPUs (AMD EPYC).", "melt and quench of the film with PET-MAD, 16 runs (166 atoms): 1,147 to 3,192 s each on 4 vCPUs (AMD EPYC, Intel Xeon).", "relaxation of the sheet on the film with PET-MAD and D3, 16 runs (202 atoms): 374 to 704 s each on 4 vCPUs (AMD EPYC, Intel Xeon).", "r²SCAN+rVV10 relaxation of the stack in our DFT code, 16 runs (202 atoms): 73 to 170 s each on 16 vCPUs (AMD EPYC, Intel Xeon)."]}